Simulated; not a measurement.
{"formula": "Rb4ZnSb2", "space_group": "R-3m", "property": "Mössbauer parameters", "of": {"nucleus": "121Sb"}, "method": {"name": "r²SCAN+rVV10", "program": "dft", "known_error": "In our tests its isomer shifts missed 16 measured ones by 0.5 mm/s on average, and its quadrupole couplings missed 83 measured ones of various elements, three of them Sb's, by 10% in the median."}, "notes": ["The parameters are for atoms at rest. Velocities are for the γ ray of 37.13 keV. The coupling is eQVzz, for the ground level's tabulated quadrupole moment Q of −543 mb (Stone, IAEA, INDC(NDS)-0833, 2021).", "The isomer shift is against InSb, from the density at the nucleus by a straight line that is fitted to the measured shifts of 16 sites. In our tests that line put InSb itself at +0.47 mm/s, and not at zero. How well it ranks similar crystals hasn't been tested.", "Spin–orbit coupling is left out, which can move the gradients at and beside Sb. In our tests it moved some heavy elements' by next to nothing, and Bi's in Bi₂Se₃ by over half.", "The remaining notes are on the crystal's structure and ground state.", "Without spin–orbit coupling, a narrow gap in r²SCAN+rVV10 of a compound of Sb, Te, Hg or Tl can be too wide as well as too narrow."], "structure": {"cell": {"a": 6.184, "c": 29.403}, "sites": [["Rb", "6c", 0, 0, 0.2081], ["Rb", "6c", 0, 0, 0.3755], ["Zn", "3a", 0, 0, 0], ["Sb", "6c", 0, 0, 0.0839]], "relaxed_in": "r²SCAN+rVV10", "starting_structure": "a calculated one, made by putting other elements into a structure from the Materials Project or the Crystallography Open Database and relaxing it with the learned potential PET-OMat"}, "values": {"sites": {"Sb": {"isomer_shift_mm_per_s": 0.73, "quadrupole_coupling_mm_per_s": -4.68, "Vzz_1e21_V_per_m2": 10.7, "asymmetry": 0, "Vzz_axis": "along c (towards a neighbouring Zn)"}}}, "ground_state": {"method": "r²SCAN+rVV10", "program": "dft", "energy_above_hull_meV_per_atom": 8, "magnetic_order": "none"}, "notes_on_the_results": {"notes": ["By Löwdin's projections, Sb's valence shell holds 1.79 s and 4.69 p electrons, of which the p orbital along the axis of Vzz holds 1.42 electrons, and the two across it 1.64 each on average. These counts move charge from anions to cations, so they compare only between sites with like neighbours, and to about 0.03 electron. In our tests such counts followed large changes of a gradient, but not always those of about 10%. In a few test crystals an s electron was worth about −19 mm/s of shift, and a p electron +1.", "The remaining notes are on the crystal's structure and ground state.", "The crystal lies 8 meV per atom above another structure of this formula, one from our own calculations in space group C222_1."]}, "run_times": {"this_property": ["r²SCAN+rVV10 single point with electric field gradients (7 atoms, 108 k-points): 28 s on 4 vCPUs (Intel Xeon).", "r²SCAN+rVV10 single point (7 atoms, 108 k-points): 30 s on 4 vCPUs (Intel Xeon).", "Together these used 3.9 vCPU-minutes."]}}